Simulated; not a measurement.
{"formula": "NaCeSn", "space_group": "P6_3/mmc", "property": "plasma frequency and Fermi velocity", "method": {"name": "r²SCAN", "program": "The DFT code and BoltzTraP2 26.3.1", "known_error": "In our tests on 28 metals, its plasma frequencies missed the measured ones by 13% in the median and were mostly too high, most of all in the magnets Fe and FeSn, at 1.7 and 2.6 times the measured."}, "notes": ["BoltzTraP2 interpolated the bands from 164 irreducible k-points. The sums over the Fermi surface are at 300 K, without spin–orbit coupling. The plasma frequency is Drude's, unscreened. All electrons are taken to have one mean free path λ, which isn't calculated. Correlations that make electrons heavier are left out.", "These are the figures of the magnetic order that is given, and can change much with that order.", "Where Ce's 4f states lie at the Fermi level, their correlation can make the real velocity and plasma frequency far lower.", "The remaining notes are on the crystal's structure and ground state.", "r²SCAN leaves the 4f electron of trivalent Ce at the Fermi level, which can make an insulator a metal. A partly filled 4f shell has several states in r²SCAN, and a calculation can end in one that is up to 0.1 eV per atom above the lowest.", "r²SCAN can give a metal moments that are too large, or that the real one lacks, and can choose the wrong order."], "caution": "The crystal's structure or ground state is in some doubt; see the notes after the results.", "structure": {"cell": {"a": 5.564, "c": 6.643}, "sites": [["Na", "2a", 0, 0, 0], ["Ce", "2c", "1/3", "2/3", 0.25], ["Sn", "2d", "1/3", "2/3", 0.75]], "relaxed_in": "r²SCAN", "starting_structure": "a calculated one from the Open Quantum Materials Database"}, "values": {"plasma_frequency_eV": 1.5, "rms_fermi_velocity_1e5_m_per_s": 4.46, "resistivity_times_mean_free_path_1e-16_ohm_m2": 100, "lowest_plasma_frequency_eV": 1.04, "highest_plasma_frequency_eV": 2.13, "resistivity_times_mean_free_path_along_best_axis_1e-16_ohm_m2": 55.7, "resistivity_times_mean_free_path_along_worst_axis_1e-16_ohm_m2": 167}, "ground_state": {"method": "r²SCAN", "program": "dft", "energy_above_hull_meV_per_atom": 0, "magnetic_order": "antiferromagnetic", "kind_of_order_is_decided_in_this_method": false}, "notes_on_the_results": {"notes": ["The plasma frequency is 1.04 eV in the ab plane and 2.13 along c, with a root mean square of 1.50. On their own k-mesh, these sums have 0.13 states per eV and atom at the Fermi level.", "The resistivity times λ is 167 × 10⁻¹⁶ Ω m² in the ab plane and 55.7 along c, with a harmonic mean of 100.", "The remaining notes are on the crystal's structure and ground state.", "The magnetic order is undecided, since the lowest states are too close to rank with confidence."]}, "run_times": {"this_property": ["r²SCAN single point with band energies, 3 runs (12 atoms, 270 k-points, spin-polarised): from 5.7 min (bands at 320 k-points) to 6.6 min (bands at 164 k-points) on 16 vCPUs (Intel Xeon), summing to 18 min.", "BoltzTraP2, band interpolation and Boltzmann transport, 2 runs (12 atoms, 16 bands): 5 s (69 irreducible k-points) and 6 s (164 irreducible k-points) on 4 vCPUs (AMD EPYC).", "Together these used 4.9 vCPU-hours."]}}